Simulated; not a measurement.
{"formula": "Sr8Ag2Zn", "space_group": "C2/m", "property": "magnetic moments under pressure", "method": {"name": "r²SCAN, from cells of slightly less and more volume with the shape and atoms relaxed, at 0 K", "program": "dft", "known_error": "In our tests of r²SCAN on three strongly magnetic metals, the net moment's fall with pressure was within 12% of the measured one in two of them, but three times too small in YFe₂, and in 29 crystals whose d ln m/d ln V was 1 or more, another meta-GGA found no magnetic order in half, and typically differed by a factor of two in the rest."}, "notes": ["The remaining notes are on the crystal's structure and ground state.", "r²SCAN can give a metal moments that are too large, or that the real one lacks, and can choose the wrong order."], "caution": "Some of these results are doubtful; see the notes after them.", "structure": {"cell": {"a": 20.907, "b": 5.587, "c": 7.874, "beta": 104.91}, "sites": [["Sr", "4i", 0.0904, 0, 0.4375], ["Sr", "4i", 0.1668, 0, 0.9726], ["Sr", "4i", 0.2896, 0, 0.6706], ["Sr", "4i", 0.4622, 0, 0.1982], ["Ag", "4i", 0.3111, 0, 0.2763], ["Zn", "2a", 0, 0, 0]], "relaxed_in": "r²SCAN", "starting_structure": "a calculated one from the Alexandria database"}, "values": {"log_moment_slope_with_log_volume": null, "hydrostatic_bulk_modulus_GPa": 15.9}, "ground_state": {"method": "r²SCAN", "program": "dft", "energy_above_hull_meV_per_atom": 64, "magnetic_order": "antiferromagnetic"}, "notes_on_the_results": {"notes": ["With 2% less and more volume (steps of 0.02 in ln V), and the shape and atoms relaxed, in the same magnetic order, the pressure changes by +0.35 and −0.28 GPa, which is a bulk modulus of 15.9 GPa. Each 1% of volume changes a by 0.47%, b by 0.28% and c by 0.20%, and the angles too.", "The integral of the spin density's size, which is 0.31 μB per atom, changes by +0.12% when squeezed and by −16.00% when stretched. Those make no single slope, as where the spin state changes. The squeezed side alone gives a d ln m/d ln V of −0.06 and the stretched side −8.00, and neither counts as a result."]}, "run_times": {"this_property": ["r²SCAN relaxation in a fixed cell, 9 runs (22 atoms, 100 k-points, spin-polarised): from 3.2 min (1 step) to 11 min (3 steps) on 16 vCPUs (Intel Xeon), summing to 53 min."]}}